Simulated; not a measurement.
{"formula": "La2RhPt3Ge4", "space_group": "P-4m2", "property": "Bader charges", "method": {"name": "r²SCAN, with Bader's analysis of the density", "program": "our DFT code", "known_error": "In our tests on over 100 crystals, our DFT code's and VASP's mean charges of an element differed by 0.01 e in the median, and by about 0.3 e at most, in perchlorates, where our DFT code's match a calculation with all the electrons."}, "notes": ["Sites are numbered by element in the order of the structure's list, and are given only where an element's atoms differ by 0.05 e or more.", "A Bader charge is not an oxidation state: in a salt it's usually smaller, and in an alloy it also counts how the atoms share the space.", "Our own script averages the atoms' charges, and gives any maximum of the density on a bond between two like atoms of a non-metal or metalloid to those atoms.", "Electrons between the atoms, as in an electride, count as an atom's unless the density has a maximum there.", "The values leave out spin–orbit coupling.", "The remaining notes are on the crystal's structure and ground state.", "The magnetic orders were compared without spin–orbit coupling, which is strong on Rh, and can change which is lowest."], "caution": "The crystal's structure or ground state is in some doubt; see the notes after the results.", "values": {"mean_charges_e": {"La": 1.64, "Rh": -0.55, "Pt": -1.2, "Ge": 0.22}, "charges_of_unlike_sites_e": {"Pt1": -0.99, "Pt2": -1.31, "Ge1": 0.29, "Ge2": 0.28, "Ge3": 0.15}, "mean_basin_volumes_Å3": {"La": 20.8, "Rh": 19.4, "Pt": 22.9, "Ge": 15.6}}, "structure": {"cell": {"a": 4.349, "c": 10.163}, "sites": [["La", "2g", 0, 0.5, 0.2549], ["Rh", "1a", 0, 0, 0], ["Pt", "1b", 0.5, 0.5, 0], ["Pt", "2g", 0, 0.5, 0.6252], ["Ge", "1c", 0.5, 0.5, 0.5], ["Ge", "1d", 0, 0, 0.5], ["Ge", "2g", 0, 0.5, 0.872]], "relaxed_in": "r²SCAN", "starting_structure": "a calculated one from the Alexandria database"}, "ground_state": {"method": "r²SCAN", "program": "our DFT code", "energy_above_hull_meV_per_atom": 13, "magnetic_order": "ferromagnetic", "kind_of_order_is_decided_in_this_method": false}, "notes_on_the_results": {"notes": ["The remaining notes are on the crystal's structure and ground state.", "The magnetic order is undecided, since the lowest states are too close to rank with confidence. DFT often gives a metal weak moments that the real one lacks, so this one's may not be real.", "Spin–orbit coupling takes the ground state's largest spin moment from 0.37 to 0.10 μB."]}, "run_times": {"this_property": ["Our DFT code, r²SCAN single point with Bader charges (10 atoms, 512 k-points, spin-polarised): 37 s on 16 vCPUs (AMD EPYC)."]}}